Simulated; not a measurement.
{"formula": "PtSeBr2", "space_group": "P-1", "property": "electric field gradients and quadrupole couplings", "method": {"name": "r²SCAN+rVV10", "program": "dft", "known_error": "In our tests on 74 crystals, 83 quadrupole couplings of various elements lay typically 10% from the measured ones, and within 25% four times in five, though small ones can be far off."}, "notes": ["The gradients are for atoms at rest. Vzz is the tensor's principal value of largest size. A coupling is the size of eQVzz/h, for the isotope's tabulated quadrupole moment Q (Stone, IAEA, INDC(NDS)-0833, 2021). A site's number counts its element's sites in the structure's order.", "Spin–orbit coupling is left out, which can move the gradients at and beside Pt. In our tests it moved some heavy elements' by next to nothing, and Bi's in Bi₂Se₃ by over half.", "The remaining notes are on the crystal's structure and ground state.", "In our tests on compounds of Rh, Ir, Pd, Pt or Au with oxygen or a halogen, the gap in r²SCAN+rVV10 was typically 30 to 50% narrower than HSE06's, which may itself be too wide."], "caution": "Some of these results are doubtful; see the notes after them.", "structure": {"cell": {"a": 3.991, "b": 6.792, "c": 8.085, "alpha": 72.08, "beta": 82.12, "gamma": 79.98}, "sites": [["Pt", "2i", 0.2327, 0.2373, 0.0017], ["Se", "2i", 0.3459, 0.0037, 0.8251], ["Br", "2i", 0.1307, 0.4684, 0.1992], ["Br", "2i", 0.3308, 0.7937, 0.4283]], "relaxed_in": "r²SCAN+rVV10", "starting_structure": "a calculated one from the Alexandria database"}, "values": {"sites": {"Pt": {"Vzz_1e21_V_per_m2": null}, "Se": {"Vzz_1e21_V_per_m2": 41.7, "asymmetry": 0.25}, "Br1": {"Vzz_1e21_V_per_m2": -31.0, "asymmetry": 0.48, "Vzz_axis": "at 90° to its shortest bond (to Pt)", "isotope": "79Br", "quadrupole_coupling_size_MHz": 231, "highest_NQR_line_MHz": 120}, "Br2": {"Vzz_1e21_V_per_m2": 66.5, "asymmetry": 0.06, "Vzz_axis": "towards a neighbouring Se", "isotope": "79Br", "quadrupole_coupling_size_MHz": 497, "highest_NQR_line_MHz": 249}}}, "ground_state": {"method": "r²SCAN+rVV10", "program": "dft", "energy_above_hull_meV_per_atom": 59, "magnetic_order": "none"}, "notes_on_the_results": {"notes": ["In 10²¹ V/m², Vzz comes out as −7.21 (asymmetry 0.93) at Pt. That isn't given as a value, since it's what is left of large parts that cancel, on which our codes have disagreed.", "By Löwdin's projections, Br1's p orbital along the axis of Vzz holds 1.93 electrons, and the two across it 1.67 each on average; Br2's p orbital along the axis of Vzz holds 1.32 electrons, and the two across it 1.94 each on average. These counts move charge from anions to cations, so they compare only between sites with like neighbours, and to about 0.03 electron. In our tests such counts followed large changes of a gradient, but not always those of about 10%.", "Where the asymmetry is near 1, Vzz's sign and axis say little."]}, "run_times": {"this_property": ["r²SCAN+rVV10 single point with electric field gradients (8 atoms, 200 k-points): 7 s on 16 vCPUs (Intel Xeon).", "r²SCAN+rVV10 single point (8 atoms, 200 k-points): 16 s on 16 vCPUs (Intel Xeon).", "Together these used 6.1 vCPU-minutes."]}}